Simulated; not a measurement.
{"material": "amorphous Si₅₇B₃₁Al₁₂ oxynitride with 57% N", "nominal_atomic_percent": {"Al": 5.02, "B": 12.98, "N": 33.14, "O": 25.0, "Si": 23.86}, "how_its_cells_were_made": "The learned potential PET-MAD-S 1.6 cooled 6 melts of about 100 atoms (starting temperature 3800 to 4300 K) at 110 to 120 K/ps, with its pressure corrected to DFT's, to 45% of their starting temperature, and then to 300 K in a few ps. VASP, in r²SCAN+rVV10 without spin, then relaxed each glass's atoms and volume at 0 K. Springs kept the hot anions from pairing. So fast a quench leaves more disorder than a real glass has, and the composition may really crystallise or unmix.", "caution": "Some of these results are doubtful; see the notes after them.", "cell": "Number 4 of 6. One cell's values scatter about the glass's.", "atoms_in_the_cell": {"Al": 5, "B": 13, "N": 32, "O": 25, "Si": 23}, "structure": {"method": "A learned potential's quench, last relaxed in r²SCAN+rVV10 by our DFT code.", "cubic_cell_side_angstrom": 10.259, "positions_angstrom": {"Al": [[8.65, 6.26, 1.14], [7.98, 9.31, 7.78], [1.66, 7.75, 6.44], [1.09, 2.72, 5.15], [8.85, 4.66, 4.52]], "B": [[3.87, 6.83, 10.04], [3.62, 8.54, 7.98], [3.87, 9.73, 5.75], [8.87, 9.61, 2.92], [6.27, 6.67, 7.41], [5.02, 5.57, 3.35], [2.04, 3.75, 7.58], [4.83, 7.9, 2.04], [6.23, 4.26, 1.29], [3.36, 4.39, 9.74], [10.07, 2.28, 8.08], [4.85, 3.68, 3.65], [10.04, 7.79, 4.31]], "N": [[5.38, 5.65, 7.26], [2.75, 6.29, 6.22], [3.29, 3.03, 10.25], [8.07, 3.2, 3.56], [6.5, 0.89, 4.11], [4.57, 9.4, 8.53], [4.36, 7.84, 0.68], [4.85, 6.93, 3.15], [2.97, 4.56, 8.36], [6.3, 2.89, 6.22], [2.34, 3.57, 6.17], [5.39, 4.43, 2.57], [0.79, 8.57, 7.97], [9.64, 8.3, 2.94], [1.5, 2.01, 3.44], [5.31, 9.14, 2.66], [0.99, 3.1, 8.44], [7.87, 9.97, 1.97], [9.19, 0.36, 3.87], [2.87, 9.11, 6.79], [2.57, 0.95, 8.34], [4.63, 4.79, 4.7], [7.36, 5.39, 5.39], [1.7, 9.73, 2.58], [1.01, 0.64, 5.65], [9.63, 5.25, 2.7], [8.73, 9.12, 9.46], [3.52, 7.23, 8.66], [7.59, 4.73, 1.22], [7.24, 7.56, 7.2], [4.55, 0.75, 6.33], [3.69, 0.31, 0.57]], "O": [[1.52, 4.09, 1.63], [2.0, 5.07, 3.9], [7.07, 7.98, 4.44], [1.54, 6.85, 2.11], [7.46, 7.49, 1.01], [4.84, 8.67, 5.48], [4.5, 2.45, 4.05], [6.28, 9.69, 0.09], [8.94, 9.3, 6.29], [9.3, 6.89, 5.07], [9.94, 6.85, 10.24], [10.25, 0.92, 7.9], [5.15, 1.7, 8.98], [1.35, 1.46, 0.63], [5.66, 1.53, 1.57], [7.18, 0.61, 7.64], [9.66, 2.68, 1.52], [3.8, 5.51, 0.18], [0.97, 8.12, 4.83], [5.74, 3.55, 0.27], [3.29, 10.15, 4.51], [8.78, 2.8, 7.97], [8.56, 1.62, 5.75], [1.05, 8.95, 0.47], [10.07, 3.82, 5.36]], "Si": [[1.1, 5.34, 2.58], [1.45, 10.21, 7.44], [2.15, 10.25, 1.04], [4.29, 0.75, 7.99], [4.71, 9.37, 10.21], [8.68, 3.83, 2.13], [0.88, 8.33, 2.11], [7.6, 2.04, 7.11], [1.87, 0.42, 4.02], [7.67, 9.01, 0.54], [6.26, 0.3, 2.46], [7.74, 7.04, 5.57], [5.39, 1.67, 5.22], [9.59, 0.26, 5.52], [5.5, 8.26, 4.11], [3.63, 5.92, 7.61], [4.81, 2.17, 0.27], [0.97, 2.58, 1.94], [5.99, 4.59, 5.93], [8.03, 1.65, 4.1], [10.2, 8.26, 9.43], [2.09, 2.16, 9.41], [2.85, 4.93, 5.26]]}}, "density": {"method": "The volume that VASP's r²SCAN+rVV10 gave after the learned potential's quench.", "known_error": "It was 4% from the measured density (root mean square) in 45 oxide glasses and dense films.", "g_per_cm3": 2.72}, "thermal_conductivity": {"method": "Calculated by the harmonic theory of Allen and Feldman, in r²SCAN+rVV10 without spin, by our plane-wave PAW DFT code. That relaxed the cell's atoms again at its volume, to 0.003 eV/Å, and found its force constants by perturbation theory, at 500 eV and Γ. They were interpolated to 4×4×4 wavevectors, with the long-ranged forces of the Born charges. A mode's diffusivity sums its couplings to the others by the heat flux, and we gave that sum's delta function a Gaussian's standard deviation of 1.9 meV, which is four spacings of the lower half of the modes. The modes have Bose–Einstein statistics, and the structure is frozen at every temperature. Anharmonicity, the long free paths of sound waves, any electrons' heat and a film's interfaces are left out.", "known_error": "It usually reads low, and it failed its check on films. For about 55 bulk oxide glasses at room temperature, it gave a median 0.8 of the measured value, and 0.65 to 1.1 for eight in ten. About a quarter of those were measured as diffusivities, which we multiplied by our own heat capacities. For 19 oxide and nitride films the median was 0.8 too, but that range was 0.5 to 1.6, and it predicted the changes between one laboratory's films no better than assuming none. In–Zn and In–Ga–Zn oxides read 0.45 to 0.75, and no oxide of Hf or Zr could be checked. Other temperatures are nearly unchecked, and the cold values can be much lower still, as Si₃N₄'s was at 100 K.", "cautions": ["Some of these results are doubtful; see the notes after them."], "at_300_k_w_per_m_k": 1.11, "along_x_y_and_z_at_300_k_w_per_m_k": [1.0, 1.25, 1.07], "by_temperature_w_per_m_k": {"100 K": 0.43, "150 K": 0.668, "200 K": 0.853, "250 K": 0.996, "300 K": 1.11, "400 K": 1.26, "500 K": 1.36, "600 K": 1.42}, "notes_on_the_results": {"cautions": ["In this cell, halving or doubling the Gaussian changes the value at 100 K by 12%."]}}, "dielectric_response": {"method": "Perturbation theory in r²SCAN+rVV10 by our DFT code, on a shifted 2×2×2 mesh, with the ions' part from the harmonic modes at Γ. One soft mode can dominate that part in a cell.", "known_error": "These weren't themselves checked against measurements. In 356 oxide cells both constants were a median 2% above those of a method in VASP, whose static constant erred by about 25% against measured oxides. That one was 1.6 to 1.8 times too high for five of nine films with much La or Zr, and only 0.4 to 0.6 of the four highest measured constants, those of Nb₂O₅, SrTa₂O₆, LaLuO₃ and a bismuth borate.", "electronic_dielectric_constant": 3.29, "static_dielectric_constant": 6.77, "mean_born_charges_e": {"Al": 2.81, "B": 2.12, "N": -2.18, "O": -1.88, "Si": 3.26}}, "notes_on_the_results": {"caution": ["In this cell, as last relaxed in r²SCAN+rVV10 by our DFT code, boron has only two neighbours within 2 Å at 1 of 13 sites. The learned potential's fast quench often leaves such atoms, which a real glass needn't have. In r²SCAN+rVV10, cells with them typically have a harmonic mode at 1,800 to 2,100 cm⁻¹, which cells without them lack."]}, "run_times": ["r²SCAN+rVV10 relaxation, perturbation theory with a field and Allen–Feldman sums in our DFT code (98 atoms): 309 s on 16 vCPUs (AMD EPYC)."]}